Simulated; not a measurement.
{"what": "Decomposition of BHBr2 in the gas", "formula": "BHBr2", "about": "The first step by which one uncharged molecule falls into two, in the gas, which competes with atomic layer deposition. Routes of several steps, chains of radicals, reactions between molecules and those on surfaces weren't searched, and any of them can be far faster. The molecule is a precursor, a co-reactant or a possible by-product of a cycle that deposits a conductor, and may never have been made. Formulas show which atoms are joined, and no multiple bonds.", "method": {"program": "The DFT code, in Gaussian basis sets, with all electrons and scalar relativity (X2C), but for the values that are marked as in plane waves.", "search": "The learned potential OrbMol-v2 searched each species' shapes, conformers and spins. It also ranked the breaking of every bond outside a ring, and the usual eliminations, in which an atom or group moves through a ring of up to six to another that then leaves. It sought the saddles of up to six with low products. DFT followed the loss of each ligand from a metal, and what the potential found likeliest of the rest. Retro-ene steps, those that break two bonds of a ring, and most within one alkyl group weren't searched.", "structures": "The lowest few forms of each low spin, and the saddles, were relaxed in PBE0-D3(BJ), which also gave the harmonic vibrations. That used x2c-TZVPPall on C and H, and the energies' basis on other atoms.", "energies": "Single points on those structures, each with a search for lower electronic states, in x2c-TZVPPall (quadruple zeta from K on) with added diffuse functions, and with no counterpoise correction. Open shells are unrestricted, and so is a singlet where that lowers it. Each species has the spin that is lowest in ωB97M-V, which is the main method, and a saddle has the molecule's. ωB97M(2) is a double hybrid, which can fail badly for a partly filled d shell.", "CCSD(T)": "On restricted Hartree–Fock orbitals, in x2c-TZVPPall, plus MP2's change on going to x2c-QZVPPall with added diffuse functions. Hf to Hg instead have cc-pwCVTZ-PP and cc-pwCVQZ-PP, with core potentials. The valence is correlated, with any shells just under it. It isn't extrapolated to a complete basis.", "plane_waves": "Four functionals that are used on metals' surfaces are shown for comparison, and enter no rate. They are PAW single points on the same structures and spins, with 10 Å or more between periodic images, and cutoffs centred on 510 or 570 eV. RPBE has no dispersion, and optB88-vdW is close kin to rev-vdW-DF2, so their agreement shows little.", "thermal_terms": "An ideal gas of rigid rotors with unscaled harmonic vibrations, in one conformer. The entropy of modes under about 100 cm⁻¹ is damped by Grimme's formula. All the methods share these terms, and the spin–orbit shift.", "charges_and_bond_orders": "Intrinsic charges come from the DFT code's own form of intrinsic atomic orbitals, and bond orders are Wiberg–Mayer indices in similar orbitals.", "rates": "A channel with a saddle has transition-state theory's rate, with no tunnelling. One without is a rough ceiling, as no path was calculated: the equilibrium constant, times the rate at which its products would rejoin at every collision of hard spheres 5 Å across. That ceiling and kT/h cap every channel. A barrier to rejoining, a change of spin or the need to line up can make the real rate lower by powers of ten. Each is then slowed to 100 Pa of N2 by Lindemann and Hinshelwood's formula, with strong collisions and harmonic states. They're forward rates alone, and an error of 10 kJ/mol changes one 8-fold at 300 °C. The shared entropies' error can be tenfold too, and isn't in the spread."}, "check_against_measurements": "A check on 9 measured activation energies (of β-hydride elimination from alkyls of B, Al and Ga, and of the decay of SiH4, Si2H6 and GeH4) missed its marks, as only 5 gave a saddle in PBE0. With ωB97M-V added for such saddles, 9 of the same cases give one, and ωB97M-V is off by a mean of 10 kJ/mol (6.3%), and most on Si2H6, whose saddle lies under its products. Its changes between like molecules are 83% off, and too few are clear for a verdict. On 36 measured main-group bond enthalpies (nearly all to H, halogens or alkyls, and none of them to Ga or In), ωB97M-V is off by a mean of 10 kJ/mol (3.1%), and passes the marks that were set beforehand. Those had too few cases like this molecule's fastest channel to check it. Against 5 measured rates of silanes' and aluminium alkyls' eliminations at high pressure, the rates were off by a mean factor of 18.1 in ωB97M-V, 19.8 in PBE0-D3(BJ) and 86.0 in r²SCAN-D4. As free-energy barriers, in ωB97M-V, 8 differences between them of over 0.2 eV (0.68 on average) were 29% off, and 100% had the right sign. So ωB97M-V missed our pass mark (tenfold, with differences under 50% off and 85% right in sign). No transition metal's rate was checked, nor the slowing at low pressure.", "searched": {"starts_of_the_molecule": 16, "channels_ranked_by_the_learned_potential": 4, "saddles_sought": 1, "saddles_that_it_found": 1}, "channels": [{"reaction": "BHBr2 → BBr + HBr", "how": "H and Br join and leave the same B", "products_less_the_molecule": {"enthalpy_at_298_K_kJ_per_mol": {"ωB97M-V": 338.3, "PBE0-D3(BJ)": 360.6, "r²SCAN-D4": 360.1, "ωB97M(2)": 346.2, "CCSD(T)": 328.1}, "agreement": "They agree on its sign, and span 33 kJ/mol, or 10% of ωB97M-V's.", "the_same_in_plane_waves": {"rev-vdW-DF2": 342.2, "r²SCAN+rVV10": 362.3, "optB88-vdW": 342.8, "RPBE": 324.9}, "PBE0-D3(BJ)_entropy_at_298_K_and_1_bar_J_per_mol_K": 132}, "saddle": {"notes": "It's the lowest of 16 tries with the learned potential, refined in ωB97M-V. It was followed downhill to both sides in ωB97M-V. PBE0-D3(BJ) gave no saddle, so for this barrier the molecule's structure and vibrations are ωB97M-V's too.", "over_the_molecule": {"enthalpy_at_298_K_kJ_per_mol": {"ωB97M-V": 339.2, "PBE0-D3(BJ)": 327.1, "r²SCAN-D4": 314.2, "ωB97M(2)": 344.5, "CCSD(T)": 327.9}, "agreement": "They agree on its sign, and span 30 kJ/mol, or 9% of ωB97M-V's.", "the_same_in_plane_waves": {"rev-vdW-DF2": 297.3, "r²SCAN+rVV10": 314.8, "optB88-vdW": 299.2, "RPBE": 291.7}, "ωB97M-V_entropy_at_298_K_and_1_bar_J_per_mol_K": 15}, "in_ωB97M-V": {"imaginary_wavenumber_cm⁻¹": 584, "breaking": [{"bond": "B–H", "length_Å": 1.429, "PBE0_order": 0.56}, {"bond": "B–Br", "length_Å": 2.849, "PBE0_order": 0.53}], "forming": [{"bond": "Br–H", "length_Å": 1.646, "PBE0_order": 0.41}], "atoms_Å": "Br 0.000 0.000 0.000; B 1.277 0.370 -1.260; H 1.880 1.519 -1.861; Br 1.716 3.149 -1.706"}}, "forward_rate_at_300_°C": {"log10_per_s_in_100_Pa_of_N2": {"ωB97M-V": -19.0, "PBE0-D3(BJ)": -20.4, "r²SCAN-D4": -20.4, "ωB97M(2)": -19.4, "CCSD(T)": -18.0}, "in_ωB97M-V": {"at_high_pressure": {"log10_per_s": -17.2, "Arrhenius_energy_kJ_per_mol": 342, "log10_of_the_prefactor_per_s": 14.0}, "log10_of_the_share_of_10_Pa_of_this_reactant_that_this_step_alone_would_split_at_equilibrium": -9.9}}}, {"reaction": "BHBr2 → BHBr + Br", "how": "a covalent bond breaks", "products_less_the_molecule": {"enthalpy_at_298_K_kJ_per_mol": {"ωB97M-V": 427.5, "PBE0-D3(BJ)": 425.1, "r²SCAN-D4": 419.2, "ωB97M(2)": 432.1, "CCSD(T)": 427.2}, "agreement": "They agree on its sign, and span 13 kJ/mol, or 3% of ωB97M-V's.", "the_same_in_plane_waves": {"rev-vdW-DF2": 424.6, "r²SCAN+rVV10": 420.8, "optB88-vdW": 418.3, "RPBE": 400.5}, "spin–orbit_shift_within_those_kJ_per_mol (only degenerate radicals' and atoms' first-order lowering)": -15.4, "PBE0-D3(BJ)_entropy_at_298_K_and_1_bar_J_per_mol_K": 135}, "ceiling_on_the_forward_rate_at_300_°C": {"log10_per_s_in_100_Pa_of_N2": {"ωB97M-V": -26.2, "PBE0-D3(BJ)": -26.0, "r²SCAN-D4": -25.5, "ωB97M(2)": -26.6, "CCSD(T)": -26.2}, "in_ωB97M-V": {"at_high_pressure": {"log10_per_s": -22.1, "Arrhenius_energy_kJ_per_mol": 426, "log10_of_the_prefactor_per_s": 16.7}, "log10_of_the_share_of_10_Pa_of_this_reactant_that_this_step_alone_would_split_at_equilibrium": -13.9}}}, {"reaction": "BHBr2 → BBr2 + H", "how": "a covalent bond breaks", "products_less_the_molecule": {"enthalpy_at_298_K_kJ_per_mol": {"ωB97M-V": 439.0, "PBE0-D3(BJ)": 415.0, "r²SCAN-D4": 409.2, "ωB97M(2)": 435.6, "CCSD(T)": 432.2}, "agreement": "They agree on its sign, and span 30 kJ/mol, or 7% of ωB97M-V's.", "the_same_in_plane_waves": {"rev-vdW-DF2": 422.9, "r²SCAN+rVV10": 409.1, "optB88-vdW": 421.4, "RPBE": 400.5}, "PBE0-D3(BJ)_entropy_at_298_K_and_1_bar_J_per_mol_K": 117}, "ceiling_on_the_forward_rate_at_300_°C": {"log10_per_s_in_100_Pa_of_N2": {"ωB97M-V": -27.1, "PBE0-D3(BJ)": -25.0, "r²SCAN-D4": -24.5, "ωB97M(2)": -26.8, "CCSD(T)": -26.5}, "in_ωB97M-V": {"at_high_pressure": {"log10_per_s": -23.2, "Arrhenius_energy_kJ_per_mol": 440, "log10_of_the_prefactor_per_s": 16.9}, "log10_of_the_share_of_10_Pa_of_this_reactant_that_this_step_alone_would_split_at_equilibrium": -14.9}}}], "these_channels_together": {"conditions": "10 Pa of the vapour in 100 Pa of N2. In ωB97M-V at 300 °C the fastest is BHBr2 → BBr + HBr, which has the rate of its saddle. It's for single molecules, with no oligomer counted.", "fastest_of_them_at_300_°C": "the same in every method", "log10_of_the_forward_rate_per_s": {"100 °C": {"ωB97M-V": -35.3, "PBE0-D3(BJ)": -37.5, "r²SCAN-D4": -37.5, "ωB97M(2)": -36.0, "CCSD(T)": -33.8}, "200 °C": {"ωB97M-V": -25.4, "PBE0-D3(BJ)": -27.1, "r²SCAN-D4": -27.1, "ωB97M(2)": -25.9, "CCSD(T)": -24.2}, "300 °C": {"ωB97M-V": -19.0, "PBE0-D3(BJ)": -20.4, "r²SCAN-D4": -20.4, "ωB97M(2)": -19.4, "CCSD(T)": -18.0}, "400 °C": {"ωB97M-V": -14.5, "PBE0-D3(BJ)": -15.7, "r²SCAN-D4": -15.7, "ωB97M(2)": -14.9, "CCSD(T)": -13.7}}, "spread_across_methods_in_powers_of_ten": {"100 °C": 3.8, "200 °C": 2.9, "300 °C": 2.4, "400 °C": 2.0}, "°C_at_which_the_forward_rate_reaches_0.01_per_s": {"ωB97M-V": "over 800", "PBE0-D3(BJ)": "over 800", "r²SCAN-D4": "over 800", "ωB97M(2)": "over 800", "CCSD(T)": "over 800"}, "°C_at_which_BHBr2 → BBr + HBr_alone_would_split_1%_of_10_Pa_of_its_reactant_at_equilibrium": {"ωB97M-V": "over 800", "PBE0-D3(BJ)": "over 800", "r²SCAN-D4": "over 800", "ωB97M(2)": "over 800", "CCSD(T)": "over 800"}}, "species": [{"species": "BHBr2", "spin_in_ωB97M-V": "singlet", "in_PBE0-D3(BJ)": {"bond_lengths_Å": {"B–Br": [1.89], "B–H": [1.19]}, "dipole_moment_D": 0.33, "highest_filled_level_eV": -8.51, "orbital_gap_eV": 6.48, "zero_point_energy_kJ_per_mol": 36.2, "entropy_at_298_K_J_per_mol_K": 291, "atoms_Å": "Br 0.000 0.000 0.000; B 1.150 1.021 -1.096; H 1.914 0.466 -1.812; Br 1.107 2.909 -1.074"}}, {"species": "BHBr", "spin_in_ωB97M-V": "doublet", "in_PBE0-D3(BJ)": {"bond_lengths_Å": {"B–H": [1.19], "B–Br": [1.86]}, "atoms_Å": "B 0.000 0.000 0.000; H 0.643 0.915 0.415; Br 0.752 -1.593 -0.613"}}, {"species": "Br", "spin_in_ωB97M-V": "doublet"}, {"species": "BBr2", "spin_in_ωB97M-V": "doublet", "in_PBE0-D3(BJ)": {"bond_lengths_Å": {"B–Br": [1.88]}, "atoms_Å": "Br 0.000 0.000 0.000; B 1.765 -0.610 -0.177; Br 2.298 -2.281 -0.842"}}, {"species": "H", "spin_in_ωB97M-V": "doublet"}, {"species": "BBr", "spin_in_ωB97M-V": "singlet", "in_PBE0-D3(BJ)": {"bond_lengths_Å": {"B–Br": [1.89]}, "atoms_Å": "B 0.000 0.000 0.000; Br -0.950 1.593 -0.359"}}, {"species": "HBr", "spin_in_ωB97M-V": "singlet", "in_PBE0-D3(BJ)": {"bond_lengths_Å": {"Br–H": [1.42]}, "atoms_Å": "Br 0.000 0.000 0.000; H 1.057 0.935 -0.142"}}], "relaxed_again_in_plane_waves": {"method": "From the same search, relaxed in rev-vdW-DF2 with the spin held, and with vibrations by finite differences. Its entropy is harmonic, at 1 bar, with softer modes raised to 50 cm⁻¹.", "species": [{"species": "BHBr2", "in_rev-vdW-DF2": {"spin": "singlet", "entropy_at_298_K_J_per_mol_K": 292, "wavenumbers_cm⁻¹_(imaginary_as_negative)": "172 582 701 756 1001 2634"}}]}, "run_times": ["search over shapes, conformers and spins, with the learned potential OrbMol-v2, 5 runs (2 to 4 atoms): 10 to 13 s each on 4 vCPUs (AMD EPYC).", "rev-vdW-DF2 relaxations and vibrations in plane waves, in the DFT code (4 atoms): 335 s on 8 vCPUs (AMD EPYC).", "single points in four functionals in plane waves, in the DFT code, 10 runs (1 to 4 atoms): 54 to 257 s each on 8 vCPUs (AMD EPYC).", "PBE0-D3(BJ) relaxations and vibrations, in the DFT code, 7 runs (1 to 4 atoms): 3 to 179 s each on 4 vCPUs (AMD EPYC).", "single points in four functionals, with PBE0's charges and bond orders, in the DFT code, 9 runs (1 to 4 atoms): 4 to 67 s each on 4 vCPUs (AMD EPYC).", "survey of the ways to fall apart, with the learned potential OrbMol-v2 (4 atoms): 22 s on 4 vCPUs (AMD EPYC).", "CCSD(T) in a triple-zeta basis, and MP2 in a quadruple-zeta one, in the DFT code, 4 runs (3 to 4 atoms): 9 to 18 s each on 8 vCPUs (AMD EPYC).", "CCSD(T) in a triple-zeta basis, and MP2 in a quadruple-zeta one, in the DFT code, 5 runs (1 to 3 atoms): 2 to 16 s each on 4 vCPUs (AMD EPYC).", "search for a saddle point, with the learned potential OrbMol-v2 (4 atoms): 46 s on 4 vCPUs (AMD EPYC).", "PBE0-D3(BJ) saddle search and vibrations, in the DFT code (4 atoms): 76 s on 4 vCPUs (AMD EPYC).", "ωB97M-V saddle search, relaxations and vibrations, in the DFT code (4 atoms): 447 s on 4 vCPUs (AMD EPYC)."]}